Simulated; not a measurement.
{"material": "amorphous SiO₂/largely crystalline HfO₂ with an oxide layer of Pa", "family": "dipole layers between amorphous silica and largely crystalline hafnia", "design": {"dopant": "Pa", "codopant": null, "share": 50}, "added_cations_1e14_per_cm2": {"Pa": 7.26}, "method": "Learned potentials made this structure. NEP89 quenched the two films, and PET-MAD relaxed them, and then, with every mass set to 25 u, melted the middle of the stack at 5000 K, held it at 3200 K for 4.5 ps, cooled it to 1400 K in 9 ps and then to 100 K, and relaxed it. r²SCAN at 500 eV (PAW, Γ point, dipole correction) then relaxed it for up to 12 steps, towards 0.12 eV/Å. Atoms tagged 0 stayed where the potentials put them, and those tagged 2 moved as one body. The undoped stacks' and crystalline oxides' values were calculated beforehand in the DFT code, with the same PAW files. A threshold shift is the vacuum step of a blank, which is the same stack with a layer of HfO₂, less this stack's.", "check_against_measurements": "This method missed its check: for six elements, differences between mean shifts were 0.32 V off, where 0.25 was allowed and predicting no change gives 0.44. That supports a large change's direction, and not its size. The other quantities are unchecked. No measured shift was compared for Pa.", "limits": "There is no silicon channel, gate metal or fixed charge, and the layer was put at the interface by hand. The potentials have no explicit long-range electrostatics. PET-MAD's energies favour large dipoles more than r²SCAN's do, so it probably exaggerates differences between layers. The slab's free faces can set its gap. The melt's height is fixed by an assumed volume for each oxide, which the added thickness mostly repeats.", "note": "This is one small glass. Its step scatters from glass to glass by 0.6 to 1.2 V, depending on the layer, so only the mean of many is a prediction. A state's shares are as the DFT code divides it among the atoms, and another division would give other shares.", "zero_of_the_shifts": "The blank only adds HfO₂ to HfO₂, which should shift nothing, yet its vacuum step lies 0.26 ± 0.05 V from that of the stack with no layer, for an unknown cause. So the zero of these shifts is unsure by about that much, and those from the blank were mostly more negative than the measured ones.", "threshold_shift_of_all_cells_V": {"mean": -0.263, "standard_error": 0.056, "cells": 127, "mean_from_the_stack_with_no_layer": 0.001}, "r2SCAN": {"vacuum_step_hafnia_less_silica_eV": -1.18, "slab_gap_eV": 2.659, "highest_filled_state_shares": {"Si": 0.0, "O": 0.96, "Hf": 0.04, "Pa": 0.0}, "lowest_empty_state_shares": {"Si": 0.0, "O": 0.08, "Hf": 0.0, "Pa": 0.92}, "threshold_shift_V": -0.436, "largest_force_left_eV_per_angstrom": 0.755, "dopants": {"Pa": {"effective_coordination_number": 4.99, "oxygen_bond_angstrom": 2.152, "share_of_its_oxygens_on_Si": 0.34, "share_of_its_oxygens_on_Hf": 0.44}}, "Si_O_Si_bridges": 41, "oxygens_on_one_Si": 14, "O_O_bonds": 0}, "structure_from_the_learned_potentials": {"cell_angstrom": [10.5, 10.5, 30.0], "elements": "Si O Si O O O O O O Si O O O O Si Si O Si O Si O O O O Si O Si Si O O Si O O Si Si Si O O O Si O Si O O O Si Si Si Si O O O O O O O O O O O Si Si O O Si O O Si O O O O Hf O O O O O O O O O O O Hf Hf Hf O Hf O O O O O Hf Hf O O Hf O Hf O O O Hf O O O O Hf Hf O O Hf O O O O Hf Hf O O Hf Hf O O Hf O O Hf O O O Hf Hf O O O Hf O Hf O Hf O O Pa O Pa O O O O O O O Pa O O O O Pa Pa O O Pa O Pa O O O O Pa", "tags": "1110101011001010111000011000011000001001101011011110011011100010000111001111212221121112122211122121222212112221222121112112111221111221122122221111111111111111111111111111", "positions_angstrom": [[0.773, 8.73, 15.947], [10.439, 0.854, 10.37], [5.862, 6.507, 16.996], [9.895, 1.526, 6.283], [5.006, 0.459, 11.18], [2.95, 8.216, 5.56], [9.656, 10.024, 12.628], [3.954, 6.67, 8.985], [8.839, 1.97, 12.112], [10.065, 0.922, 11.964], [7.539, 0.433, 5.514], [5.524, 9.154, 5.485], [1.306, 7.313, 12.09], [8.316, 4.594, 7.926], [6.156, 9.785, 11.003], [4.426, 3.384, 8.808], [3.459, 2.266, 12.485], [7.239, 4.443, 9.111], [1.876, 2.547, 10.47], [0.412, 2.685, 6.825], [1.203, 8.597, 7.472], [1.874, 0.763, 8.45], [1.94, 2.366, 6.409], [7.328, 5.742, 10.099], [7.791, 5.961, 11.643], [10.326, 4.081, 6.261], [7.068, 9.426, 5.956], [8.041, 10.284, 8.555], [0.317, 2.795, 8.454], [6.781, 9.468, 12.463], [1.912, 2.74, 12.073], [9.375, 7.399, 7.506], [2.1, 6.208, 7.055], [9.219, 7.242, 5.888], [4.06, 9.236, 6.215], [2.875, 1.327, 7.26], [9.666, 1.835, 16.339], [3.12, 4.274, 8.48], [8.546, 5.795, 5.563], [7.658, 2.952, 11.663], [1.986, 7.718, 16.304], [1.636, 7.568, 6.282], [5.345, 8.611, 10.223], [5.764, 4.244, 8.455], [7.602, 3.165, 10.065], [4.837, 2.014, 11.583], [8.265, 1.59, 6.391], [4.084, 8.249, 9.262], [1.443, 7.552, 10.496], [4.603, 2.977, 10.335], [7.445, 10.21, 10.058], [0.289, 7.352, 5.356], [3.415, 0.221, 6.216], [9.282, 6.562, 11.844], [2.693, 8.556, 10.082], [9.588, 9.929, 8.219], [7.97, 9.97, 15.33], [3.684, 4.206, 17.285], [6.81, 6.857, 12.541], [7.849, 1.303, 7.97], [10.303, 8.498, 8.269], [2.657, 5.803, 8.529], [1.578, 6.115, 9.698], [7.112, 9.356, 7.588], [8.732, 4.411, 6.382], [4.313, 8.902, 7.766], [8.168, 8.371, 5.354], [0.971, 1.695, 9.443], [3.855, 2.954, 19.908], [0.091, 8.191, 9.829], [4.19, 2.051, 7.906], [7.878, 3.098, 5.889], [2.448, 5.804, 16.806], [3.8, 8.809, 13.577], [2.454, 8.543, 19.081], [6.861, 6.845, 18.265], [0.738, 4.217, 24.645], [9.148, 3.607, 19.664], [4.239, 4.217, 24.645], [0.739, 9.466, 24.645], [9.491, 1.808, 22.636], [4.33, 0.371, 20.954], [2.095, 5.904, 18.887], [7.739, 9.465, 24.645], [0.47, 3.277, 15.75], [0.5, 4.608, 19.343], [5.991, 6.702, 20.363], [4.24, 9.466, 24.645], [2.328, 7.071, 20.47], [5.99, 9.783, 22.825], [5.988, 1.81, 22.636], [9.49, 9.783, 22.825], [7.777, 5.848, 21.005], [7.511, 8.414, 20.519], [9.204, 7.305, 20.572], [2.488, 8.315, 24.216], [4.236, 7.026, 24.583], [5.745, 4.552, 14.077], [9.49, 3.066, 24.218], [2.365, 0.53, 18.759], [4.24, 5.651, 23.115], [7.741, 4.216, 24.646], [7.742, 7.024, 24.586], [4.241, 1.776, 24.592], [0.679, 9.883, 19.038], [2.489, 4.535, 22.827], [6.175, 4.869, 16.868], [9.534, 0.655, 18.854], [9.49, 4.53, 22.823], [5.99, 3.066, 24.219], [9.49, 8.315, 24.216], [7.809, 0.703, 20.991], [0.739, 7.024, 24.589], [4.241, 0.404, 23.12], [2.484, 7.061, 22.632], [4.111, 6.152, 20.967], [0.74, 1.775, 24.591], [0.022, 9.096, 17.33], [2.622, 1.609, 20.476], [6.226, 10.082, 20.408], [2.491, 1.813, 22.637], [3.944, 6.039, 12.166], [7.882, 4.808, 18.544], [2.489, 3.068, 24.22], [2.262, 2.47, 15.186], [0.707, 0.512, 20.952], [9.564, 1.799, 20.481], [5.991, 4.533, 22.827], [5.99, 7.059, 22.633], [5.051, 3.392, 18.472], [1.02, 4.159, 17.449], [8.707, 6.338, 14.394], [0.374, 8.384, 20.372], [7.741, 0.401, 23.118], [0.739, 5.653, 23.116], [10.332, 8.173, 14.723], [6.243, 2.436, 12.26], [7.739, 1.774, 24.587], [0.741, 0.403, 23.119], [6.17, 7.09, 15.496], [7.742, 5.65, 23.116], [9.493, 7.058, 22.634], [5.989, 8.316, 24.215], [2.49, 9.787, 22.828], [9.502, 6.08, 18.985], [4.374, 3.251, 15.323], [7.14, 2.532, 15.379], [7.772, 4.532, 14.951], [3.589, 5.432, 15.098], [4.147, 9.829, 16.158], [4.984, 2.038, 16.937], [1.054, 5.358, 15.252], [0.723, 5.848, 21.026], [0.99, 2.91, 20.288], [7.908, 4.433, 12.31], [8.368, 8.739, 13.789], [6.022, 4.814, 19.514], [9.779, 3.86, 14.218], [4.741, 1.267, 14.41], [0.947, 1.521, 12.681], [4.108, 9.339, 18.032], [4.796, 6.673, 13.663], [1.41, 10.117, 15.349], [1.472, 4.186, 12.554], [0.266, 5.878, 13.37], [8.827, 4.491, 16.786], [7.811, 1.224, 16.927], [4.362, 6.987, 17.429], [6.137, 10.412, 18.45], [4.984, 8.456, 19.872], [7.151, 2.722, 18.272], [3.126, 0.06, 14.266]]}, "structure_after_r2SCAN": {"cell_angstrom": [10.5, 10.5, 30.0], "elements": "Si O Si O O O O O O Si O O O O Si Si O Si O Si O O O O Si O Si Si O O Si O O Si Si Si O O O Si O Si O O O Si Si Si Si O O O O O O O O O O O Si Si O O Si O O Si O O O O Hf O O O O O O O O O O O Hf Hf Hf O Hf O O O O O Hf Hf O O Hf O Hf O O O Hf O O O O Hf Hf O O Hf O O O O Hf Hf O O Hf Hf O O Hf O O Hf O O O Hf Hf O O O Hf O Hf O Hf O O Pa O Pa O O O O O O O Pa O O O O Pa Pa O O Pa O Pa O O O O Pa", "tags": "1110101011001010111000011000011000001001101011011110011011100010000111001111212221121112122211122121222212112221222121112112111221111221122122221111111111111111111111111111", "positions_angstrom": [[0.683, 9.114, 16.229], [10.453, 0.86, 10.398], [6.522, 7.258, 16.956], [9.895, 1.526, 6.283], [5.136, 0.45, 10.874], [2.95, 8.216, 5.56], [9.678, 10.132, 12.721], [3.954, 6.67, 8.985], [8.896, 2.056, 12.131], [10.11, 0.995, 11.995], [7.539, 0.433, 5.514], [5.524, 9.154, 5.485], [1.382, 7.492, 12.04], [8.316, 4.594, 7.926], [6.213, 9.733, 10.96], [4.426, 3.384, 8.808], [3.529, 1.966, 12.369], [7.234, 4.447, 9.108], [1.914, 2.516, 10.41], [0.412, 2.685, 6.825], [1.203, 8.597, 7.472], [1.874, 0.763, 8.45], [1.94, 2.366, 6.409], [7.313, 5.753, 10.079], [7.995, 5.899, 11.548], [10.326, 4.081, 6.261], [7.068, 9.426, 5.956], [8.041, 10.284, 8.555], [0.317, 2.795, 8.454], [6.68, 9.459, 12.481], [2.057, 2.654, 11.99], [9.375, 7.399, 7.506], [2.1, 6.208, 7.055], [9.219, 7.242, 5.888], [4.06, 9.236, 6.215], [2.875, 1.327, 7.26], [9.841, 2.262, 16.261], [3.12, 4.274, 8.48], [8.546, 5.795, 5.563], [7.647, 2.951, 11.674], [1.732, 7.908, 16.332], [1.636, 7.568, 6.282], [5.405, 8.525, 10.226], [5.764, 4.244, 8.455], [7.59, 3.166, 10.072], [4.907, 1.912, 11.465], [8.265, 1.59, 6.391], [4.13, 8.24, 9.249], [1.496, 7.652, 10.437], [4.591, 2.993, 10.345], [7.545, 10.119, 10.078], [0.289, 7.352, 5.356], [3.415, 0.221, 6.216], [9.599, 5.936, 11.441], [2.737, 8.637, 10.022], [9.588, 9.929, 8.219], [7.763, 10.606, 15.341], [4.194, 4.701, 16.983], [7.257, 6.924, 12.55], [7.849, 1.303, 7.97], [10.303, 8.498, 8.269], [2.657, 5.803, 8.529], [1.593, 6.17, 9.707], [7.112, 9.356, 7.588], [8.732, 4.411, 6.382], [4.313, 8.902, 7.766], [8.168, 8.371, 5.354], [0.963, 1.681, 9.428], [4.394, 3.65, 19.806], [0.107, 8.246, 9.828], [4.19, 2.051, 7.906], [7.878, 3.098, 5.889], [2.665, 6.203, 16.615], [3.854, 9.287, 13.656], [3.011, 9.068, 19.017], [7.566, 7.491, 18.204], [1.35, 4.82, 24.61], [9.707, 4.199, 19.54], [4.852, 4.82, 24.61], [1.352, 10.069, 24.611], [10.104, 2.411, 22.601], [4.938, 1.008, 20.903], [2.687, 6.392, 18.781], [8.352, 10.068, 24.61], [0.69, 3.661, 15.726], [1.063, 5.176, 19.308], [6.604, 7.321, 20.344], [4.853, 10.069, 24.61], [2.92, 7.583, 20.388], [6.603, 10.386, 22.791], [6.6, 2.413, 22.601], [10.103, 10.386, 22.79], [8.386, 6.452, 20.969], [8.146, 9.025, 20.5], [9.828, 7.884, 20.515], [3.101, 8.918, 24.181], [4.849, 7.628, 24.548], [5.856, 5.076, 14.133], [10.103, 3.669, 24.183], [2.995, 1.101, 18.811], [4.852, 6.254, 23.08], [8.354, 4.819, 24.611], [8.354, 7.627, 24.551], [4.854, 2.379, 24.557], [1.278, 10.484, 19.176], [3.102, 5.138, 22.792], [6.693, 5.603, 16.803], [10.235, 1.306, 18.91], [10.103, 5.133, 22.788], [6.602, 3.668, 24.184], [10.103, 8.918, 24.182], [8.416, 1.317, 20.96], [1.352, 7.627, 24.555], [4.854, 1.007, 23.085], [3.096, 7.664, 22.597], [4.723, 6.743, 20.917], [1.353, 2.378, 24.556], [0.309, 9.598, 17.697], [3.238, 2.257, 20.471], [6.877, 10.68, 20.456], [3.104, 2.416, 22.602], [4.07, 6.473, 12.038], [8.467, 5.412, 18.399], [3.102, 3.67, 24.185], [2.519, 2.69, 15.238], [1.351, 1.132, 20.969], [10.162, 2.441, 20.454], [6.604, 5.136, 22.792], [6.603, 7.662, 22.599], [5.57, 4.111, 18.364], [1.426, 4.607, 17.367], [9.342, 6.733, 14.023], [1.025, 8.945, 20.481], [8.354, 1.004, 23.083], [1.352, 6.256, 23.081], [9.832, 8.776, 15.409], [6.253, 2.338, 12.24], [8.352, 2.377, 24.553], [1.354, 1.006, 23.084], [6.906, 7.676, 15.374], [8.354, 6.253, 23.081], [10.106, 7.661, 22.599], [6.602, 8.919, 24.18], [3.103, 10.39, 22.793], [10.097, 6.646, 18.905], [4.794, 3.538, 15.252], [7.273, 3.247, 15.267], [8.004, 5.168, 14.78], [3.949, 6.538, 15.074], [4.02, 10.362, 16.317], [5.53, 2.513, 16.991], [1.506, 5.474, 14.998], [1.318, 6.404, 20.97], [1.573, 3.516, 20.284], [7.783, 4.419, 12.34], [8.336, 9.041, 14.036], [6.585, 5.495, 19.394], [9.986, 4.17, 14.08], [4.887, 1.643, 14.474], [1.003, 1.586, 12.694], [4.666, 10.036, 18.162], [4.945, 7.261, 13.444], [1.374, 10.29, 15.337], [1.913, 4.151, 12.488], [0.558, 5.798, 13.07], [9.282, 5.027, 16.53], [7.921, 1.806, 16.84], [5.115, 7.948, 17.38], [6.744, 11.049, 18.49], [5.597, 9.089, 19.904], [7.613, 3.416, 18.188], [3.09, 0.497, 14.454]]}, "run_times": ["melt and quench of 2 cells with the learned potential PET-MAD, 64 runs (172 atoms): 2,159 to 5,336 s each on 4 vCPUs (AMD EPYC, Intel Xeon).", "r²SCAN relaxation, 128 runs (172 atoms): 265 to 5,356 s each on 16 vCPUs (AMD EPYC, Intel Xeon).", "HSE06 single point, 4 runs (172 atoms): 489 to 1,378 s each on 16 vCPUs (AMD EPYC, Intel Xeon)."]}